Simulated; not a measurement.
{"formula": "Zn2GeSiN4", "space_group": "P2_1", "property": "point defect", "of": {"defect": "N vacancy", "site": ["N", "2a", 0.4361, 0.8653, 0.3879]}, "method": {"name": "HSE06 supercell at one k-point, with the atoms held where r²SCAN left them after a search in PBEsol, and corrected for its size", "program": "VASP 6.6.1, with our DFT code for the band gap and the permittivities, and pydefect 0.10.1 for the correction", "known_error": "Seven anion vacancies' levels were 0.5 eV from measured ones on average."}, "notes": ["The remaining notes are on the crystal's structure and ground state.", "The gap in r²SCAN is typically 20 to 30% too narrow, by our tests."], "caution": "Some of these results are doubtful; see the notes after them.", "structure": {"cell": {"a": 5.343, "b": 5.098, "c": 6.342, "beta": 90.25}, "sites": [["Zn", "2a", 0.0787, 0, 0.3721], ["Zn", "2a", 0.4106, 0.5009, 0.8788], ["Ge", "2a", 0.4245, 0.503, 0.3704], ["Si", "2a", 0.0742, -0.0011, 0.8786], ["N", "2a", 0.0573, 0.3423, 0.9035], ["N", "2a", 0.091, 0.4007, 0.3482], ["N", "2a", 0.3864, 0.8991, 0.8603], ["N", "2a", 0.4361, 0.8653, 0.3879]], "relaxed_in": "r²SCAN", "starting_structure": "a calculated one from the Materials Project"}, "values": {"host_band_gap_eV": 4.16, "stable_charges": [3, 1, 0, -1], "transition_levels": [{"charges": "+3/+1", "above_valence_band_eV": 0.23, "below_conduction_band_eV": 3.93}, {"charges": "+1/0", "above_valence_band_eV": 2.86, "below_conduction_band_eV": 1.3}, {"charges": "0/-1", "above_valence_band_eV": 3.31, "below_conduction_band_eV": 0.85}]}, "ground_state": {"method": "r²SCAN", "program": "our DFT code", "energy_above_hull_meV_per_atom": 6, "magnetic_order": "none"}, "notes_on_the_results": {"notes": ["Charges from +3 to −3 were calculated, in a supercell of 64 atoms whose images lie 9.7 Å apart. There, at one mean-value k-point, away from Γ, VASP relaxed 21 defect structures with PBEsol, and then, with r²SCAN, the best at each charge that the defect held. A relaxation stops, often at its first step in the second functional, once it is predicted to gain under 4 meV more in the first or 8 meV in the second, and that gain is counted. One that runs out of steps may have up to 50 meV left. The size correction (after Kumagai and Oba) uses a static permittivity of 9.3 to 10.1 by axis. Of three sites it is on the one that is lowest at a charge of +3, by 0.06 and 0.51 eV in PBEsol. Its other charges were started only there, and on another site its levels may differ. Of the four sites that N has, only three were calculated.", "VASP then ran HSE06 on five of the defect's structures and on the perfect cell, with the atoms held. Those are the states that were stable in r²SCAN or might become so, and the hybrid hasn't tested any other charge. The valence-band top is the perfect cell's highest level, moved by r²SCAN's step from its k-point to the true top, and the gap of 4.2 eV is HSE06's by our DFT code.", "As the Fermi level rises through the gap, the defect's charge goes from +3 to +1, then 0, then −1. (+3/+1) lies 0.23 eV above the valence-band top and 3.93 eV below the conduction-band bottom. It takes more than one electron at once (negative U), and there the charge +2 lies 0.12 eV higher. (+1/0) lies 2.86 eV above the valence-band top and 1.30 eV below the conduction-band bottom. (0/−1) lies 3.31 eV above the valence-band top and 0.85 eV below the conduction-band bottom.", "Counting from the valence-band top, the study from r²SCAN's energies, in the same gap, has (+3/+1) at 0.26 eV; (+1/0) at 2.82 eV; (0/−1) at 3.33 eV.", "At a charge of +3, its 2 nearest Ge (at first 1.85 Å away) move about 0.35 Å outwards, and its 2 nearest Zn (at first 2.01 to 2.03 Å away) move about 0.3 Å outwards. At a charge of +1, its 2 nearest Ge (at first 1.85 Å away) move about 0.1 Å inwards, and its 2 nearest Zn (at first 2.01 to 2.03 Å away) move about 0.15 Å outwards. At a charge of 0, with one unpaired electron and 52% of the atoms' spin on two Ge, its 2 nearest Ge (at first 1.85 Å away) move about 0.1 Å inwards, and its 2 nearest Zn (at first 2.01 to 2.03 Å away) move by under 0.05 Å on average. At a charge of −1, its 2 nearest Ge (at first 1.85 Å away) move about 0.1 Å inwards, and its 2 nearest Zn (at first 2.01 to 2.03 Å away) move about 0.15 Å inwards.", "That near the valence-band top, and at so high a charge, (+3/+1) may not lie in the gap at all, given the error of the correction for the cell's size.", "HSE06 often makes so wide a gap too narrow, by a few tenths of an eV or, in the widest, by over 2 eV, so levels may lie further from one edge or both than is given, and one just inside the true gap may be missed."]}, "run_times": {"this_property": ["Our DFT code, r²SCAN single point (16 atoms, 54 k-points): 17 s on 4 vCPUs (Intel Xeon Platinum 8259CL).", "Our DFT code, HSE06 single point with band energies (16 atoms, 36 k-points, bands at 3 k-points): 67 s on 16 vCPUs (Intel Xeon).", "Our DFT code, r²SCAN single point with band energies (16 atoms, 108 k-points, bands at 4 k-points): 25 s on 4 vCPUs (Intel Xeon 6975P-C).", "Our DFT code, r²SCAN DFPT Γ-point phonons, permittivity and Born charges with their ground state (16 atoms, 54 k-points, further k-points of its own for the field's response): 1.7 min on 4 vCPUs (Intel Xeon 6975P-C).", "pydefect, finite-size charge corrections, 28 runs: 2 to 3 s each on 4 vCPUs, summing to 59 s.", "Its runs, timed or not, include those on the perfect crystal, and the semilocal search for the defect's structures."]}}